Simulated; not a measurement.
{"formula": "BaCa2Al9", "space_group": "R-3m", "property": "core-level binding energy in X-ray photoemission", "of": {"line": "Al 2p3/2"}, "method": {"name": "HSE06 without the valence electrons' spin–orbit coupling, with a core electron lifted to the Fermi level on one atom in a supercell of 48 atoms, and the valence electrons relaxed (ΔSCF)", "program": "dft", "known_error": "In our tests without moments, this calculation in HSE06 missed 25 measured lines of B to Ti by 0.45 eV on average, mostly on the low side."}, "notes": ["The sites of Al are numbered as the structure lists them, and a value without a site is the mean over its atoms.", "The energies are the calculation's own, with no measured line to set their scale. In the supercell, the DFT code's search for a lower state of the electrons was off. Satellites, vibrations and surfaces are left out."], "values": {"binding_energy_from_the_fermi_level_eV": 72.6, "binding_energy_from_the_fermi_level_by_site_eV": {"Al1": 72.47, "Al2": 72.78, "Al3": 72.57}, "counted_from": "the Fermi level"}, "structure": {"cell": {"a": 5.769, "c": 26.679}, "sites": [["Ba", "3a", 0, 0, 0], ["Ca", "6c", 0, 0, 0.1422], ["Al", "3b", 0, 0, 0.5], ["Al", "6c", 0, 0, 0.3358], ["Al", "18h", 0.1629, 0.8371, 0.2498]], "relaxed_in": "r²SCAN", "starting_structure": "a calculated one from the Alexandria database"}, "ground_state": {"method": "r²SCAN", "program": "dft", "energy_above_hull_meV_per_atom": 41, "magnetic_order": "none"}, "notes_on_the_results": {"notes": ["The same calculation in plain r²SCAN gives a mean of 74.08 eV. Part of that difference is the core's own, and alike in all of the element's crystals."]}, "run_times": {"this_property": ["HSE06 single point (12 atoms, 108 k-points): 20 s on 16 vCPUs (Intel Xeon).", "HSE06 ΔSCF core-level binding energy from a ground state and a spin-polarised core-hole run, 3 runs (48 atoms, 3×3×3 k-mesh): 8.1 to 16 min each on 32 vCPUs (Intel Xeon), summing to 39 min.", "r²SCAN single point (12 atoms, 108 k-points): 13 s on 4 vCPUs (Intel Xeon).", "r²SCAN ΔSCF core-level binding energy from a ground state and a spin-polarised core-hole run, 3 runs (48 atoms, 3×3×3 k-mesh): 53 s to 1.7 min each on 16 vCPUs (Intel Xeon), summing to 3.5 min.", "Together these used 22 vCPU-hours."]}}